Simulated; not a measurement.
{"formula": "LaWO4F", "space_group": "C2/m", "property": "Bader charges", "method": {"name": "r²SCAN, with Bader's analysis of the density", "program": "our DFT code", "known_error": "In our tests on over 100 crystals, our DFT code's and VASP's mean charges of an element differed by 0.01 e in the median, and by about 0.3 e at most, in perchlorates, where our DFT code's match a calculation with all the electrons."}, "notes": ["Sites are numbered by element in the order of the structure's list, and are given only where an element's atoms differ by 0.05 e or more.", "A Bader charge is not an oxidation state: in a salt it's usually smaller, and in an alloy it also counts how the atoms share the space.", "Our own script averages the atoms' charges, and gives any maximum of the density on a bond between two like atoms of a non-metal or metalloid to those atoms.", "The values leave out spin–orbit coupling.", "The remaining notes are on the crystal's structure and ground state.", "In a wide-gap oxide of Ti, V, Nb, Ta, Mo or W, the gap in r²SCAN is typically 0 to 15% below the measured edge of absorption, by our tests."], "structure": {"cell": {"a": 9.997, "b": 7.692, "c": 7.184, "beta": 107.94}, "sites": [["La", "4i", 0.2053, 0, 0.1123], ["W", "4i", 0.3501, 0, 0.7256], ["O", "4i", 0.2679, 0, 0.4708], ["O", "4i", 0.4655, 0, 0.2207], ["O", "8j", 0.2041, 0.3187, 0.1585], ["F", "4i", 0.0137, 0, 0.8259]], "relaxed_in": "r²SCAN", "starting_structure": "a calculated one from the Alexandria database"}, "values": {"mean_charges_e": {"La": 2.34, "W": 2.97, "O": -1.13, "F": -0.79}, "charges_of_unlike_sites_e": {"O1": -1.1, "O2": -1.11, "O3": -1.15}, "mean_basin_volumes_Å3": {"La": 18.1, "W": 11.9, "O": 18.2, "F": 17.7}}, "ground_state": {"method": "r²SCAN", "program": "our DFT code", "energy_above_hull_meV_per_atom": 39, "magnetic_order": "none"}, "notes_on_the_results": {"notes": ["The basins leave out 8% of the cell, where the density is under 0.001 electrons per bohr³."]}, "run_times": {"this_property": ["Our DFT code, r²SCAN single point with Bader charges (14 atoms, 144 k-points): 28 s on 4 vCPUs (AMD EPYC)."]}}